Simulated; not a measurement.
{"material": "Nb5Ni4P4", "space_group": "I4/m (87)", "method": "Plane-wave PAW DFT in our DFT code, on a perfect, fully ordered crystal, which may really be disordered, or stable only at another pressure or temperature. The main method, r²SCAN, relaxed it at 0 K within its space group, and searched its primitive cell for a lower electronic or magnetic state. Its Fermi surface is in r²SCAN, PBEsol, LAK (the meta-GGA of Lebeda, Aschebrock and Kümmel), HSE06 and r²SCAN with spin–orbit coupling, all from that structure and any moments, with no further search. Spin–orbit coupling is left out unless it's named. The interpolated bands were cut into sheets at a row of energies, for a thermal mean at 295 K, and Chambers's formula was summed over the electrons' semiclassical orbits on them, without magnetic breakdown. Except in any section on phonons, the scattering isn't calculated. Every state is assumed to have either the same mean free path λ or the same relaxation time, whose size then cancels from the weak-field Hall coefficient. In r²SCAN, PBEsol, LAK and r²SCAN with spin–orbit coupling the sheets are the program's coarser ones, since the run with the usual ones failed. The Hall tensors for assumed scattering in r²SCAN, PBEsol, LAK and r²SCAN with spin–orbit coupling, at 295 K, and any bands' parts of them, come instead from further runs, in which our own code summed the weak-field limit of Chambers's formula over the sheets' triangles, with no orbits. Those sheets were cut at the usual accuracy, though in PBEsol and r²SCAN with spin–orbit coupling without the program's optional refinement.", "definitions": "The Hall tensor R is that of E = (R B) × J, and is negative for electrons. Its mean is a third of its trace. The Hall density is 1/|eR|, from that mean, and counts the carriers only for a single round pocket. ρλ is the resistivity times an equal path, and its mean is that of the mean conductivity. The Hall mobility is the size of the mean R over the mean resistivity, so in an anisotropic metal it mixes directions. It's left out where the anisotropy is extreme, or puts it above the mobility for every choice of axes. The ballistic conductance is per area of the named plane. x lies along a, y in the plane of a and b, and z at right angles to both.", "tests": "Our tests, as shares of a Hall tensor's largest component (or of 0.5e-10 m³/C, if that is more), for assumed scattering: in the main method, finer meshes and sheets moved about 4,000 metals' tensors at 0 K by a median 0.3%, about one in 100 by over 10%, and the worst by 56%. Our own sum over the triangles stands in for the orbits where the usual sheets failed, where ρλ differs over tenfold between directions, or where the tensors at 0 and 295 K lie very far apart. In PBEsol, VASP with BoltzTraP2 repeated 131 cells of up to 8 atoms within a median 2.5% for equal paths and 5% for equal times, though a tenth were over about 20% off, and the worst 73%. The finer settings moved the mean transverse magnetoresistance at 100 T nm by a median 0.3% of itself and up to 20%, where it's over 0.001%. HSE06's k-mesh is twice as coarse as the others', and neither it nor the phonons' meshes were tested.", "lab_check": "Our Hall coefficients missed their lab check, which was fixed beforehand for equal paths. In 15 nonmagnetic compounds at room temperature, two of them silicides and none an aluminide, the main method's differed from the measured ones by a median 59%, with one sign wrong, and 5 of 14 elements' signs were wrong too. For equal times the compounds' differed by 57%, with no sign wrong. With the phonons' own scattering they differed by 39%, with no sign wrong, in the 14 that gave a value. Most of the measurements are of films or were read off figures, and three doubtful ones were left out. Other studies of three of our worst misses, which we looked for only afterwards, differ from those used by up to tenfold and lie nearer to ours, so these figures may overstate our errors up to twofold.", "doubts": ["Some of these results are doubtful; see the notes after them."], "with_the_phonons'_scattering": "Its phonons weren't calculated, so its stability is unchecked too.", "Hall_coefficient_at_295_K_for_assumed_scattering_1e-10_m3_C": {"r²SCAN": {"equal_mean_free_paths": {"field along a": 1.31, "field along c": 2.66, "mean": 1.76}, "equal_relaxation_times": {"field along a": 0.56, "field along c": -0.728, "mean": 0.131}}, "PBEsol": {"equal_mean_free_paths": {"field along a": 1.14, "field along c": 1.75, "mean": 1.34}, "equal_relaxation_times": {"field along a": -0.264, "field along c": -1.14, "mean": -0.555}}, "LAK": {"equal_mean_free_paths": {"field along a": 1.65, "field along c": 2.79, "mean": 2.03}, "equal_relaxation_times": {"field along a": 1.26, "field along c": -0.303, "mean": 0.737}}, "HSE06": {"equal_mean_free_paths": {"field along a": 2.4, "field along c": 4.1, "mean": 2.96}, "equal_relaxation_times": {"field along a": 1.95, "field along c": -1.72, "mean": 0.725}}, "r²SCAN with spin–orbit coupling": {"equal_mean_free_paths": {"field along a": 1.32, "field along c": 2.31, "mean": 1.65}, "equal_relaxation_times": {"field along a": 0.495, "field along c": -1.19, "mean": -0.066}}}, "its_mean_for_equal_paths": {"sign": "All 5 methods with a value have it positive, though they share that assumption.", "range_across_methods_1e-10_m3_C": 1.62, "as_percent_of_their_mean_size": 83.0, "equal_times_give_the_opposite_sign_in": ["PBEsol", "r²SCAN with spin–orbit coupling"]}, "from_that_mean": {"r²SCAN": {"sign": "as of holes", "Hall_density_1e22_per_cm3": 3.55, "Hall_density_per_atom": 0.473, "Hall_mobility_for_each_nm_of_path_cm2_V_s": 0.75}, "LAK": {"sign": "as of holes", "Hall_density_1e22_per_cm3": 3.08, "Hall_density_per_atom": 0.41, "Hall_mobility_for_each_nm_of_path_cm2_V_s": 0.861}, "HSE06": {"sign": "as of holes", "Hall_density_1e22_per_cm3": 2.11, "Hall_density_per_atom": 0.28, "Hall_mobility_for_each_nm_of_path_cm2_V_s": 1.15}}, "by_band_in_r²SCAN_for_equal_paths": {"about": "The bands near the Fermi level, upwards in energy, but for those with next to no part. Two that a screw axis sticks together on a face of the zone count as one.", "bands": [{"percent_of_the_conductivity": 16.3, "part_of_the_mean_Hall_coefficient_1e-10_m3_C": 3.87}, {"percent_of_the_conductivity": 83.0, "part_of_the_mean_Hall_coefficient_1e-10_m3_C": -1.44}, {"percent_of_the_conductivity": 0.7, "part_of_the_mean_Hall_coefficient_1e-10_m3_C": -0.669}]}, "magnetoresistance": {"about": "The rise of the resistivity in a field, in % and to no finer than 0.001, for equal paths. It depends only on the field times the path. A mean is over fields and currents along x, y and z. These values have no lab check.", "transverse_mean": {"r²SCAN": {"100 T nm": 2.6, "1000 T nm": 64.0}, "PBEsol": {"100 T nm": 2.7, "1000 T nm": 66.0}, "LAK": {"100 T nm": 2.6, "1000 T nm": 63.0}, "HSE06": {"100 T nm": 2.5, "1000 T nm": 57.0}, "r²SCAN with spin–orbit coupling": {"100 T nm": 2.4, "1000 T nm": 63.0}}, "longitudinal_mean": {"r²SCAN": {"100 T nm": 1.3, "1000 T nm": 24.0}, "PBEsol": {"100 T nm": 1.3, "1000 T nm": 25.0}, "LAK": {"100 T nm": 1.3, "1000 T nm": 23.0}, "HSE06": {"100 T nm": 1.1, "1000 T nm": 24.0}, "r²SCAN with spin–orbit coupling": {"100 T nm": 1.1, "1000 T nm": 23.0}}, "in_r²SCAN_at_100_T_nm": {"field along x": {"current along x": 1.4, "current along y": 2.7, "current along z": 2.2}, "field along y": {"current along x": 2.7, "current along y": 1.4, "current along z": 2.2}, "field along z": {"current along x": 3.1, "current along y": 3.1, "current along z": 1.0}}}, "Fermi_surface": {"r²SCAN": {"rho_lambda_1e-16_ohm_m2": {"along a": 25.0, "along c": 20.8, "mean": 23.4}, "mean_speed_1e5_m_s": 2.8, "ballistic_conductance_1e15_S_m2": {"(001)": 0.351, "(100)": 0.307, "(110)": 0.312, "(101)": 0.345, "(111)": 0.339}}, "PBEsol": {"rho_lambda_1e-16_ohm_m2": {"along a": 24.5, "along c": 20.4, "mean": 23.0}, "mean_speed_1e5_m_s": 2.65, "ballistic_conductance_1e15_S_m2": {"(001)": 0.358, "(100)": 0.313, "(110)": 0.318, "(101)": 0.352, "(111)": 0.346}}, "LAK": {"rho_lambda_1e-16_ohm_m2": {"along a": 25.0, "along c": 21.2, "mean": 23.6}, "mean_speed_1e5_m_s": 2.8, "ballistic_conductance_1e15_S_m2": {"(001)": 0.346, "(100)": 0.307, "(110)": 0.311, "(101)": 0.34, "(111)": 0.335}}, "HSE06": {"rho_lambda_1e-16_ohm_m2": {"along a": 29.4, "along c": 20.6, "mean": 25.7}, "mean_speed_1e5_m_s": 3.7, "ballistic_conductance_1e15_S_m2": {"(001)": 0.342, "(100)": 0.269, "(110)": 0.276, "(101)": 0.334, "(111)": 0.326}}, "r²SCAN with spin–orbit coupling": {"rho_lambda_1e-16_ohm_m2": {"along a": 25.4, "along c": 21.2, "mean": 23.8}, "mean_speed_1e5_m_s": 2.74, "ballistic_conductance_1e15_S_m2": {"(001)": 0.344, "(100)": 0.302, "(110)": 0.307, "(101)": 0.338, "(111)": 0.333}}}, "at_0_K": {"Hall_coefficient_1e-10_m3_C": {"r²SCAN": {"equal_mean_free_paths": {"field along a": -0.231, "field along c": 1.73, "mean": 0.422}, "equal_relaxation_times": {"field along a": -0.85, "field along c": -1.48, "mean": -1.06}}}, "largest_change_of_a_component_with_finer_meshes_and_sheets_in_r²SCAN": {"equal_mean_free_paths": {"1e-10_m3_C": 0.004, "percent_of_the_largest_component": 0.3}, "equal_relaxation_times": {"1e-10_m3_C": 0.009, "percent_of_the_largest_component": 0.6}}}, "copper_calculated_likewise": {"Hall_coefficient_at_295_K_1e-10_m3_C": {"with_the_phonons'_scattering": {"r²SCAN": -0.399, "PBEsol": -0.389, "RPBE": -0.477}, "equal_mean_free_paths": {"r²SCAN": -0.357, "PBEsol": -0.358, "LAK": -0.35, "HSE06": -0.375}, "equal_relaxation_times": {"r²SCAN": -0.452, "PBEsol": -0.453, "LAK": -0.444, "HSE06": -0.472}}, "transverse_magnetoresistance_at_100_T_nm_percent": {"r²SCAN": 0.027, "PBEsol": 0.027, "LAK": 0.027, "HSE06": 0.028}}, "structure_in_r²SCAN": {"conventional_cell": {"lengths_A": [9.9298, 9.9298, 3.5111], "angles_deg": [90.0, 90.0, 90.0]}, "primitive_vectors_A": [[-4.9649, 4.9649, 1.7556], [4.9649, -4.9649, 1.7556], [4.9649, 4.9649, -1.7556]], "fractional_sites": [["Nb", 0.0, 0.0, 0.0], ["Nb", 0.369, 0.3054, 0.6744], ["Nb", 0.631, 0.6946, 0.3256], ["Nb", 0.3054, 0.631, 0.9363], ["Nb", 0.6946, 0.369, 0.0637], ["Ni", 0.5845, 0.1097, 0.6942], ["Ni", 0.4155, 0.8903, 0.3058], ["Ni", 0.1097, 0.4155, 0.5252], ["Ni", 0.8903, 0.5845, 0.4748], ["P", 0.2607, 0.0551, 0.3158], ["P", 0.7393, 0.9449, 0.6842], ["P", 0.0551, 0.7393, 0.7944], ["P", 0.9449, 0.2607, 0.2056]]}, "notes_on_the_results": {"doubts": ["In HSE06 the program warned of a possible lower state, with a gap or unpaired spins, though true metals can get that warning too. None was searched for.", "For a field along at least one axis, the Hall coefficient's sign depends on the scattering.", "In r²SCAN the Hall tensor's terms change sharply with energy, which our row of energies may not resolve, so at 295 K it may be 10% off or more."]}, "run_times": ["relaxation of the crystal in our DFT code, with no result as it ran out of memory: 539 s on 32 vCPUs (AMD EPYC).", "r²SCAN relaxation of the crystal, with a search for lower electronic states, in our DFT code (13 atoms): 133 s on one H100.", "r²SCAN Fermi sheets at 295 K, with their orbits in a magnetic field, in our DFT code, in which at least one calculation stopped for want of memory: 767 s on 16 vCPUs (Intel Xeon).", "r²SCAN Fermi sheets at 295 K, with their orbits in a magnetic field, in our DFT code (13 atoms): 79 s on 16 vCPUs (AMD EPYC 9R45).", "r²SCAN Fermi sheets at 0 K, with their orbits in a magnetic field, in our DFT code, 2 runs (13 atoms): 48 to 270 s each on 16 vCPUs (AMD EPYC, AMD EPYC 9R45).", "PBEsol Fermi sheets at 295 K, with their orbits in a magnetic field, in our DFT code, in which at least one calculation stopped for want of memory: 345 s on 16 vCPUs (AMD EPYC 9755).", "PBEsol Fermi sheets at 295 K, with their orbits in a magnetic field, in our DFT code (13 atoms): 161 s on 16 vCPUs (Intel Xeon).", "LAK Fermi sheets at 295 K, with their orbits in a magnetic field, in our DFT code, in which at least one calculation stopped for want of memory: 608 s on 16 vCPUs (Intel Xeon).", "LAK Fermi sheets at 295 K, with their orbits in a magnetic field, in our DFT code (13 atoms): 56 s on 16 vCPUs (AMD EPYC 9R45).", "HSE06 Fermi sheets at 295 K, with their orbits in a magnetic field, in our DFT code (13 atoms): 776 s on 16 vCPUs (AMD EPYC).", "r²SCAN with spin–orbit coupling Fermi sheets at 295 K, with their orbits in a magnetic field, in our DFT code, in which at least one calculation stopped for want of memory: 1,732 s on 16 vCPUs (Intel Xeon).", "r²SCAN with spin–orbit coupling Fermi sheets at 295 K, with their orbits in a magnetic field, in our DFT code (13 atoms): 300 s on 16 vCPUs (AMD EPYC).", "r²SCAN Fermi sheets at 295 K, for the sum over their triangles, in our DFT code (13 atoms): 1,393 s on 16 vCPUs (Intel Xeon).", "PBEsol Fermi sheets at 295 K, for the sum over their triangles, in our DFT code (13 atoms): 117 s on 16 vCPUs (Intel Xeon).", "LAK Fermi sheets at 295 K, for the sum over their triangles, in our DFT code, 2 runs (13 atoms): 91 to 879 s each on 16 vCPUs (AMD EPYC, Intel Xeon).", "r²SCAN with spin–orbit coupling Fermi sheets at 295 K, for the sum over their triangles, in our DFT code (13 atoms): 398 s on 16 vCPUs (AMD EPYC)."]}